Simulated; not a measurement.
{"formula": "Zr2FeGe2", "space_group": "C2/m", "property": "plasma frequency and Fermi velocity", "method": {"name": "r²SCAN", "program": "The DFT code and BoltzTraP2 26.3.1", "known_error": "In our tests on 28 metals, its plasma frequencies missed the measured ones by 13% in the median and were mostly too high, most of all in the magnets Fe and FeSn, at 1.7 and 2.6 times the measured."}, "notes": ["BoltzTraP2 interpolated the bands from 2550 irreducible k-points. The sums over the Fermi surface are at 300 K, without spin–orbit coupling, averaged over magnetic domains. The plasma frequency is Drude's, unscreened. All electrons are taken to have one mean free path λ, which isn't calculated. Correlations that make electrons heavier are left out.", "These are the figures of the magnetic order that is given, and can change much with that order.", "The remaining notes are on the crystal's structure and ground state.", "r²SCAN puts the magnetic metals Cr, Fe and Co too low in energy beside many of their compounds, so one that has been made can seem unstable, most of all where that element is among its competing phases.", "A non-collinear magnetic order, of which none was calculated, may be lower.", "r²SCAN can give a metal moments that are too large, or that the real one lacks, and can choose the wrong order."], "caution": "The crystal's structure or ground state is in some doubt; see the notes after the results.", "structure": {"cell": {"a": 10.131, "b": 3.964, "c": 9.761, "beta": 118.18}, "sites": [["Zr", "4i", 0.0045, 0, 0.328], ["Zr", "4i", 0.1875, 0, 0.1012], ["Fe", "4i", 0.286, 0, 0.6345], ["Ge", "4i", 0.3535, 0, 0.4242], ["Ge", "4i", 0.479, 0, 0.1204]], "relaxed_in": "r²SCAN", "starting_structure": "a calculated one, made by putting other elements into a structure from the Materials Project or the Crystallography Open Database and relaxing it with the learned potential PET-OMat"}, "values": {"plasma_frequency_eV": 2.0, "rms_fermi_velocity_1e5_m_per_s": 2.56, "resistivity_times_mean_free_path_1e-16_ohm_m2": 34.2, "lowest_plasma_frequency_eV": 1.83, "highest_plasma_frequency_eV": 2.12, "resistivity_times_mean_free_path_along_best_axis_1e-16_ohm_m2": 30.7, "resistivity_times_mean_free_path_along_worst_axis_1e-16_ohm_m2": 40.1}, "ground_state": {"method": "r²SCAN", "program": "dft", "energy_above_hull_meV_per_atom": 37, "magnetic_order": "antiferromagnetic"}, "notes_on_the_results": {"notes": ["The plasma frequency is 2.12 eV at 8° from a, 2.03 at 8° from the normal to the ab plane and 1.83 along b, with a root mean square of 2.00. On their own k-mesh, these sums have 0.40 states per eV and atom at the Fermi level.", "The resistivity times λ is 30.7 × 10⁻¹⁶ Ω m² at 4° from [10−1], 33.1 along [101] and 40.1 along b, with a harmonic mean of 34.2.", "The remaining notes are on the crystal's structure and ground state.", "Against the structure on which the magnetic orders were first compared, the lowest one's relaxation strains the crystal by up to 2.3% and shifts atoms by up to 0.07 Å."]}, "run_times": {"this_property": ["r²SCAN single point with band energies, 13 runs (20 atoms, 400 k-points, spin-polarised): from 1.9 min (bands at 122 k-points) to 3.4 min (bands at 425 k-points) on 16 vCPUs (AMD EPYC), summing to 40 min.", "BoltzTraP2, band interpolation and Boltzmann transport, 4 runs (20 atoms, 16 bands): from 5 s (122 irreducible k-points) to 43 s (2,550 irreducible k-points) on 4 vCPUs (AMD EPYC), summing to 61 s.", "Together these used 11 vCPU-hours."]}}